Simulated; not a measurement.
{"formula": "MgSnAs2", "space_group": "I-42d", "property": "quasiparticle band gap", "method": {"name": "G₀W₀ from r²SCAN, without phonons or spin–orbit coupling, but for the values that name the coupling", "program": "dft", "known_error": "In our tests on 16 semiconductors with heavy atoms, none an oxide, G₀W₀ from r²SCAN missed the measured band gap by 0.2 eV on average without spin–orbit coupling, and by 0.13 with it."}, "notes": ["For the gap with spin–orbit coupling, each band edge is moved as the coupling moves it in r²SCAN.", "The DFT code gives the quasiparticle levels, and our own scripts extrapolate them in plane waves and k-points and interpolate them onto a denser mesh of k-points."], "structure": {"cell": {"a": 6.072, "c": 11.871}, "sites": [["Mg", "4a", 0, 0, 0], ["Sn", "4b", 0, 0, 0.5], ["As", "8d", 0.2499, 0.25, 0.125]], "relaxed_in": "r²SCAN+rVV10", "starting_structure": "a calculated one from the Materials Project"}, "values": {"band_gap_eV": 1.49, "gap_type": "direct", "valence_top_at": "Γ", "conduction_bottom_at": "Γ", "least_direct_gap_eV": 1.49, "numerical_error_eV": 0.06, "quasiparticle_weight_at_valence_top": 0.76, "quasiparticle_weight_at_conduction_bottom": 0.78, "gap_between_the_same_states_in_r²SCAN_eV": 1.04, "gap_between_the_same_states_with_bare_exchange_eV": 5.8, "band_gap_with_spin_orbit_eV": 1.42, "least_direct_gap_with_spin_orbit_eV": 1.42}, "ground_state": {"method": "r²SCAN+rVV10", "program": "dft", "energy_above_hull_meV_per_atom": 0, "band_gap_eV": 1.01, "band_gap_with_spin_orbit_eV": 0.94, "magnetic_order": "none"}, "notes_on_the_results": {"notes": ["G₀W₀ starts from r²SCAN without rVV10, whose gap on this structure is 1.04 eV.", "On 64 k-points, with the screening and the empty bands cut off at 100 eV, G₀W₀'s gap is an unconverged 1.47 eV. Extrapolating the mesh, from 32 and 64 points, changes that by +0.04 eV. Extrapolating the basis, by runs with harder PAW files and cutoffs of up to 260 eV on a coarser mesh, and by a remainder that is fitted to higher cutoffs in small cells, changes it by −0.02 eV. The numerical error is about ±0.06 eV, mostly from the basis."]}, "run_times": {"this_property": ["G₀W₀@r²SCAN quasiparticle energies with their ground state, 4 runs (8 atoms): from 6 s (4 k-points, 551 bands, 100 eV screening cutoff) to 26 s (32 k-points, 551 bands, 100 eV screening cutoff) on 4 vCPUs (AMD EPYC), summing to 57 s.", "G₀W₀@r²SCAN quasiparticle energies with their ground state, 2 runs (8 atoms): 19 s (4 k-points, 2,145 bands, 260 eV screening cutoff) and 34 s (4×4×4 k-mesh, 551 bands, 100 eV screening cutoff) on 16 vCPUs.", "r²SCAN+rVV10 single point with band energies (8 atoms, 75 k-points, bands at 10 k-points): 13 s on 4 vCPUs (Intel Xeon Platinum 8488C).", "r²SCAN single point, 2 runs (8 atoms): 5 s (75 k-points) and 12 s (200 k-points) on 4 vCPUs.", "r²SCAN single point with band energies, 2 runs (8 atoms, 75 k-points): 17 s (bands at 3 k-points) and 23 s (bands at 49 k-points) on 4 vCPUs.", "r²SCAN+SOC single point with band energies (8 atoms, 75 k-points, with a search for the band edges over many further k-points): 8 s on 16 vCPUs (AMD EPYC).", "Together these used 25 vCPU-minutes."]}}